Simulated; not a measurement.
{"formula": "Ba6IrAg2", "space_group": "P2_1/c", "property": "Mössbauer parameters", "of": {"nucleus": "193Ir"}, "method": {"name": "r²SCAN", "program": "our DFT code", "known_error": "In our tests its isomer shifts missed 7 measured ones by 0.12 mm/s on average, of a range of 2.5, but none was in an alloy."}, "notes": ["The parameters are for atoms at rest. They are calculated with harder PAW data than usual. Velocities are for the γ ray of 73 keV. The splitting has the sign of eQVzz, for the ground level's tabulated quadrupole moment Q of +751 mb (Stone, IAEA, INDC(NDS)-0833, 2021).", "The isomer shift is against Ir metal, from the density at the nucleus by a straight line that is fitted to the measured shifts of 7 sites. So few sites make the known error itself unsure, and five of them are complex ions, which we calculated in salts of our own choice. We have compared this nucleus's splitting with measurement in only one oxide, where they agreed.", "Spin–orbit coupling is left out, which can move the gradients at and beside Ir. In our tests it moved some heavy elements' by next to nothing, and Bi's in Bi₂Se₃ by over half.", "In our repeats, our DFT code's and VASP's largest splittings of this nucleus differed by over a quarter in 8 of 34 crystals.", "Where the asymmetry is near 1, the signs and Vzz's axis say little."], "values": {"sites": {"Ir": {"isomer_shift_mm_per_s": 3.36}}}, "structure": {"cell": {"a": 7.909, "b": 8.814, "c": 13.827, "beta": 122.58}, "sites": [["Ba", "4e", 0.1003, 0.0431, 0.2402], ["Ba", "4e", 0.227, 0.699, 0.0676], ["Ba", "4e", 0.3755, 0.1683, 0.061], ["Ir", "2a", 0, 0, 0], ["Ag", "4e", 0.3064, 0.1094, 0.7555]], "relaxed_in": "r²SCAN", "starting_structure": "a calculated one from the Alexandria database"}, "ground_state": {"method": "r²SCAN", "program": "our DFT code", "energy_above_hull_meV_per_atom": 4, "magnetic_order": "none"}, "notes_on_the_results": {"notes": ["At Ir the asymmetry is so near 1 that the quadrupole splitting and Vzz have no sign.", "By Löwdin's projections, Ir's d orbitals hold 8.31 electrons, and dxy + dx²−y² − (dxz + dyz)/2 − dz² is +0.01, with z along the axis of Vzz. These counts move charge from anions to cations, so they compare only between sites with like neighbours, and to about 0.03 electron. A positive imbalance makes Vzz more positive, but uneven p orbitals, which aren't counted, often outweigh it."]}, "run_times": {"this_property": ["Our DFT code, r²SCAN single point with electric field gradients, 2 runs (18 atoms, 800 eV cutoff): 88 s (120 k-points) and 3.4 min (252 k-points) on 16 vCPUs (AMD EPYC).", "Our DFT code, r²SCAN single point (18 atoms, 120 k-points): 57 s on 16 vCPUs (AMD EPYC).", "Together these used 94 vCPU-minutes."]}}